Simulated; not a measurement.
{"formula": "Cs2RbYCl6", "space_group": "Pmmn", "property": "spin–orbit splittings at the band edges", "method": {"name": "r²SCAN with spin–orbit coupling", "program": "dft", "known_error": "In our tests on 11 semiconductors with no atom heavier than tellurium, r²SCAN's split-off energies were typically 5% under the measured ones (in Carrier and Wei, arXiv:cond-mat/0403409), while its gaps are usually too narrow, and its spin splittings have had only one test against measurement (Sakano et al., arXiv:1205.3005)."}, "notes": ["The bands, and so the gap, were made self-consistent with spin–orbit coupling, with no atom moved.", "The crystal has an inversion, which with time reversal keeps every level twofold, so no band's spins are split.", "The remaining notes are on the crystal's structure and ground state.", "The gap of a halide in r²SCAN+rVV10 is typically 25 to 35% too narrow, by our tests."], "values": {"r²SCAN_gap_without_the_coupling_eV": 5.71, "r²SCAN_gap_with_the_coupling_eV": 5.7, "valence_top_at": "Γ", "conduction_bottom_at": "Γ", "valence_spin_splitting_meV": 0, "valence_spin_splitting_coefficient_α_eV_Å": 0, "conduction_spin_splitting_meV": 0, "conduction_spin_splitting_coefficient_α_eV_Å": 0}, "structure": {"origin_choice": 2, "cell": {"a": 7.61, "b": 11.26, "c": 8.645}, "sites": [["Cs", "4e", 0.25, 0.0256, 0.1953], ["Rb", "2a", 0.25, 0.25, 0.7015], ["Y", "2b", 0.25, 0.75, 0.7913], ["Cl", "4e", 0.25, 0.5171, 0.7959], ["Cl", "4f", 0.0031, 0.25, 0.4123], ["Cl", "4f", 0.5121, 0.25, 0.986]], "relaxed_in": "r²SCAN+rVV10", "starting_structure": "a calculated one from the Alexandria database"}, "ground_state": {"method": "r²SCAN+rVV10", "program": "dft", "energy_above_hull_meV_per_atom": 32, "magnetic_order": "none"}, "notes_on_the_results": {"notes": ["Without the coupling, neither edge is a threefold level that lies clear of the other bands, so no split-off energy is given."]}, "run_times": {"this_property": ["r²SCAN single point (20 atoms, 18 k-points): 26 s on 4 vCPUs (Intel Xeon).", "r²SCAN single point (20 atoms, 72 k-points): 12 s on 16 vCPUs (Intel Xeon).", "r²SCAN single point with band energies (20 atoms, 18 k-points, bands at 44 k-points): 23 s on 16 vCPUs (Intel Xeon).", "r²SCAN single point with band energies (20 atoms, 18 k-points, bands at 9 k-points): 30 s on 4 vCPUs (Intel Xeon).", "r²SCAN+SOC single point with band energies (20 atoms, 18 k-points, with a search for the band edges over many further k-points): 36 s on 16 vCPUs (Intel Xeon).", "Together these used 23 vCPU-minutes."]}}